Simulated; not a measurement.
{"formula": "RbO3", "space_group": "P2_1", "property": "a calculation that gave no result", "of": {"calculation": "magnetocrystalline anisotropy", "settings": {"functional": "r2SCAN", "self-consistent": false}}, "method": {"name": "magnetocrystalline anisotropy, for the crystal as relaxed in r²SCAN", "program": "dft"}, "notes": ["The remaining notes are on the crystal's structure and ground state.", "r²SCAN can choose the wrong magnetic order, or give one to a crystal that really has none."], "caution": "The crystal's structure or ground state is in some doubt; see the notes after the results.", "structure": {"cell": {"a": 4.359, "b": 5.922, "c": 5.533, "beta": 99.9}, "sites": [["Rb", "2a", 0.0545, 0, 0.2285], ["O", "2a", 0.2261, 0.4933, 0.3248], ["O", "2a", 0.4841, 0.1821, 0.9073], ["O", "2a", 0.5139, 0.5338, 0.2759]], "relaxed_in": "r²SCAN", "starting_structure": "a calculated one from the Materials Cloud three-dimensional crystals database, as copied in the data set Massive Atomic Diversity"}, "ground_state": {"method": "r²SCAN", "program": "dft", "energy_above_hull_meV_per_atom": 45, "magnetic_order": "antiferromagnetic"}, "notes_on_the_results": {"notes": ["The anisotropy is not settled, since second variation couldn't be solved, and self-consistent runs alone aren't made for an order of so low a symmetry. The finest k-mesh has 72 points, with a smearing of 0.05 eV.", "The remaining notes are on the crystal's structure and ground state.", "Where a spin is spread over several atoms, as here, the gap in r²SCAN was typically about half of HSE06's in our tests."]}, "run_times": {"this_calculation": ["r²SCAN single point with force-theorem magnetic anisotropy, stopped by an error (8 atoms, 72 k-points, spin-polarised): 31 s on 16 vCPUs (AMD EPYC).", "r²SCAN single point (8 atoms, 72 k-points, spin-polarised): 15 s on 4 vCPUs (AMD EPYC).", "pymatgen, Ewald sums of magnetic dipoles: 1 s on 4 vCPUs (AMD EPYC).", "Together these used 9.3 vCPU-minutes."]}}